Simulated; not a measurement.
{"material": "amorphous SiO₂/largely crystalline HfO₂ with an oxide layer of 50% Ba and 50% Ca", "family": "dipole layers between amorphous silica and largely crystalline hafnia", "design": {"dopant": "Ca", "codopant": "Ba", "share": 50}, "added_cations_1e14_per_cm2": {"Ba": 3.63, "Ca": 3.63}, "method": "Learned potentials made this structure. NEP89 quenched the two films, and PET-MAD relaxed them, and then, with every mass set to 25 u, melted the middle of the stack at 5000 K, held it at 3200 K for 4.5 ps, cooled it to 1400 K in 9 ps and then to 100 K, and relaxed it. r²SCAN at 500 eV (PAW, Γ point, dipole correction) then relaxed it for up to 12 steps, towards 0.12 eV/Å. Atoms tagged 0 stayed where the potentials put them, and those tagged 2 moved as one body. The undoped stacks' and crystalline oxides' values were calculated beforehand in the DFT code, with the same PAW files. A threshold shift is the vacuum step of a blank, which is the same stack with a layer of HfO₂, less this stack's.", "check_against_measurements": "This method missed its check: for six elements, differences between mean shifts were 0.32 V off, where 0.25 was allowed and predicting no change gives 0.44. That supports a large change's direction, and not its size. The other quantities are unchecked. No measured shift was compared for Ba. No measured shift was compared for Ca.", "limits": "There is no silicon channel, gate metal or fixed charge, and the layer was put at the interface by hand. The potentials have no explicit long-range electrostatics. PET-MAD's energies favour large dipoles more than r²SCAN's do, so it probably exaggerates differences between layers. The slab's free faces can set its gap. The melt's height is fixed by an assumed volume for each oxide, which the added thickness mostly repeats.", "note": "This is one small glass. Its step scatters from glass to glass by 0.6 to 1.2 V, depending on the layer, so only the mean of many is a prediction. A state's shares are as the DFT code divides it among the atoms, and another division would give other shares.", "zero_of_the_shifts": "The blank only adds HfO₂ to HfO₂, which should shift nothing, yet its vacuum step lies 0.26 ± 0.05 V from that of the stack with no layer, for an unknown cause. So the zero of these shifts is unsure by about that much, and those from the blank were mostly more negative than the measured ones.", "threshold_shift_of_all_cells_V": {"mean": -1.093, "standard_error": 0.077, "cells": 128, "mean_from_the_stack_with_no_layer": -0.828}, "r2SCAN": {"vacuum_step_hafnia_less_silica_eV": -1.233, "slab_gap_eV": 4.262, "highest_filled_state_shares": {"Si": 0.0, "O": 0.93, "Hf": 0.04, "Ca": 0.01, "Ba": 0.01}, "lowest_empty_state_shares": {"Si": 0.0, "O": 0.4, "Hf": 0.6, "Ca": 0.0, "Ba": 0.0}, "threshold_shift_V": -0.562, "largest_force_left_eV_per_angstrom": 0.092, "dopants": {"Ba": {"effective_coordination_number": 5.55, "oxygen_bond_angstrom": 2.727, "share_of_its_oxygens_on_Si": 0.63, "share_of_its_oxygens_on_Hf": 0.37}, "Ca": {"effective_coordination_number": 5.44, "oxygen_bond_angstrom": 2.361, "share_of_its_oxygens_on_Si": 0.44, "share_of_its_oxygens_on_Hf": 0.56}}, "Si_O_Si_bridges": 44, "oxygens_on_one_Si": 8, "O_O_bonds": 0}, "structure_from_the_learned_potentials": {"cell_angstrom": [10.5, 10.5, 29.0], "elements": "Si O O Si O O Si O O O O O O O O O O O Si Si O Si O O O O Si Si O O Si O O Si Si O Si O Si Si O O O O Si Si O O O O O O O Si Si O O O Si Si Si O O Si O O O Si O O O Si O O O O Hf O O O O Hf O O O O Hf O O O O O O Hf O Hf O O Hf O O O O Hf Hf Hf Hf Hf O Hf Hf Hf Hf O Hf Hf Hf O Hf O O O O Hf O Hf O O O O O O O O O O Hf O O Hf O Hf O O Ca O O Ca O O O Ba Ba Ba O Ba Ca O Ca O", "tags": "0010011010001101100100001001101110110010011110000110110111001001011101011112112111121122221212222122122211212111212211221112211122121222112221121111111111111111", "positions_angstrom": [[9.808, 4.388, 6.164], [6.827, 3.411, 7.958], [9.776, 7.33, 12.179], [0.954, 9.727, 6.611], [6.502, 7.398, 5.615], [6.195, 4.341, 10.408], [3.033, 4.526, 9.375], [2.878, 5.903, 8.52], [8.486, 7.535, 9.958], [0.759, 0.532, 5.626], [5.803, 4.938, 6.167], [9.678, 7.114, 7.619], [5.498, 5.461, 12.625], [3.513, 1.638, 11.708], [9.866, 4.404, 7.779], [3.289, 8.343, 9.67], [0.786, 3.573, 12.754], [4.779, 7.23, 7.452], [6.358, 0.833, 6.599], [10.126, 10.376, 10.905], [8.28, 4.0, 5.77], [10.03, 7.358, 6.056], [0.396, 3.266, 5.671], [7.738, 0.859, 7.498], [5.696, 1.848, 9.96], [0.888, 8.255, 5.93], [6.811, 3.658, 6.361], [9.987, 7.425, 10.592], [9.556, 0.966, 14.613], [4.859, 0.7, 7.316], [0.056, 4.558, 9.269], [5.056, 6.584, 9.92], [9.514, 3.953, 15.969], [3.263, 0.778, 7.75], [5.808, 3.315, 9.229], [3.54, 4.818, 10.926], [3.914, 7.117, 8.796], [10.159, 9.804, 7.633], [8.671, 0.955, 13.252], [6.037, 6.415, 6.811], [4.265, 3.652, 8.777], [1.977, 1.027, 13.766], [9.219, 10.227, 12.265], [1.557, 3.904, 9.28], [5.131, 5.419, 11.072], [0.844, 1.93, 6.476], [7.196, 6.24, 7.969], [6.655, 10.052, 5.618], [10.175, 5.834, 5.489], [4.89, 10.015, 10.959], [0.18, 6.102, 9.923], [2.39, 1.992, 7.039], [4.185, 7.815, 12.317], [4.42, 1.003, 10.488], [7.415, 8.677, 6.013], [0.173, 8.895, 10.438], [9.755, 3.713, 10.394], [3.279, 0.884, 9.339], [9.21, 0.554, 8.145], [8.287, 7.394, 8.388], [2.169, 0.792, 12.201], [6.299, 2.237, 5.755], [8.869, 8.301, 5.368], [3.714, 8.847, 11.219], [10.222, 1.77, 7.676], [9.04, 4.869, 12.639], [0.809, 0.938, 11.264], [9.878, 3.573, 12.022], [7.6, 8.695, 7.655], [9.143, 0.451, 9.75], [2.43, 9.941, 7.279], [9.499, 6.266, 13.374], [7.869, 2.75, 17.82], [7.562, 8.192, 18.492], [7.14, 0.742, 13.659], [6.156, 8.95, 23.62], [6.104, 3.933, 17.712], [6.174, 9.923, 16.046], [2.658, 8.953, 23.622], [9.691, 2.55, 19.595], [2.33, 7.643, 18.96], [9.516, 9.305, 18.253], [6.109, 2.758, 19.545], [4.403, 6.547, 21.618], [2.775, 9.471, 16.19], [9.869, 7.686, 19.389], [4.401, 2.55, 23.194], [9.654, 6.511, 23.579], [0.905, 9.272, 21.809], [2.655, 3.698, 23.632], [0.824, 5.25, 17.84], [6.152, 1.257, 23.565], [0.324, 6.314, 14.28], [2.655, 10.387, 22.089], [0.897, 1.302, 21.609], [6.157, 10.388, 22.092], [4.401, 1.297, 21.609], [4.379, 2.768, 17.672], [9.656, 10.391, 22.095], [9.656, 8.955, 23.627], [9.621, 5.224, 19.945], [4.406, 9.27, 21.803], [7.905, 1.301, 21.613], [4.406, 7.804, 23.199], [0.902, 1.387, 19.424], [7.883, 1.535, 19.511], [0.902, 2.549, 23.199], [2.595, 3.885, 17.68], [6.15, 3.698, 23.622], [0.901, 6.366, 19.522], [8.009, 6.516, 19.475], [9.651, 3.834, 17.941], [7.908, 7.804, 23.2], [6.131, 5.715, 19.878], [6.153, 5.138, 22.098], [2.654, 5.139, 22.105], [4.253, 6.507, 19.387], [2.587, 2.63, 19.453], [0.906, 7.806, 23.204], [9.653, 1.259, 23.57], [4.332, 5.283, 17.818], [9.828, 8.49, 16.523], [4.72, 8.23, 18.486], [9.655, 5.141, 22.106], [7.908, 6.55, 21.617], [2.816, 9.419, 18.114], [0.873, 10.279, 18.125], [6.197, 0.157, 19.892], [7.906, 4.024, 21.812], [7.909, 9.272, 21.807], [2.653, 5.311, 19.988], [2.655, 6.51, 23.575], [9.594, 0.086, 20.004], [2.651, 1.256, 23.56], [0.904, 4.025, 21.817], [6.158, 6.508, 23.57], [6.154, 9.585, 17.978], [6.266, 3.459, 15.796], [4.4, 4.021, 21.807], [7.903, 2.552, 23.199], [9.652, 3.7, 23.631], [4.374, 1.62, 19.483], [2.694, 0.117, 19.955], [0.901, 6.552, 21.621], [0.603, 2.673, 15.004], [2.485, 9.7, 11.906], [8.173, 6.603, 14.255], [7.682, 1.364, 15.933], [8.013, 0.207, 17.917], [4.392, 0.269, 17.98], [0.841, 2.582, 17.619], [6.404, 8.662, 13.596], [0.823, 9.217, 14.623], [2.711, 5.205, 13.543], [7.971, 5.358, 17.834], [4.135, 1.209, 15.476], [9.476, 6.321, 16.184], [2.568, 3.694, 15.732], [7.083, 4.461, 13.925], [8.852, 2.377, 12.454]]}, "structure_after_r2SCAN": {"cell_angstrom": [10.5, 10.5, 29.0], "elements": "Si O O Si O O Si O O O O O O O O O O O Si Si O Si O O O O Si Si O O Si O O Si Si O Si O Si Si O O O O Si Si O O O O O O O Si Si O O O Si Si Si O O Si O O O Si O O O Si O O O O Hf O O O O Hf O O O O Hf O O O O O O Hf O Hf O O Hf O O O O Hf Hf Hf Hf Hf O Hf Hf Hf Hf O Hf Hf Hf O Hf O O O O Hf O Hf O O O O O O O O O O Hf O O Hf O Hf O O Ca O O Ca O O O Ba Ba Ba O Ba Ca O Ca O", "tags": "0010011010001101100100001001101110110010011110000110110111001001011101011112112111121122221212222122122211212111212211221112211122121222112221121111111111111111", "positions_angstrom": [[9.808, 4.388, 6.164], [6.827, 3.411, 7.958], [9.824, 7.22, 12.146], [0.954, 9.727, 6.611], [6.502, 7.398, 5.615], [6.177, 4.34, 10.411], [3.027, 4.518, 9.361], [2.878, 5.903, 8.52], [8.478, 7.484, 9.961], [0.759, 0.532, 5.626], [5.803, 4.938, 6.167], [9.678, 7.114, 7.619], [5.48, 5.452, 12.623], [3.462, 1.577, 11.72], [9.866, 4.404, 7.779], [3.259, 8.356, 9.599], [0.717, 3.436, 12.587], [4.779, 7.23, 7.452], [6.358, 0.833, 6.599], [10.118, 10.271, 10.799], [8.28, 4.0, 5.77], [10.03, 7.358, 6.056], [0.396, 3.266, 5.671], [7.738, 0.859, 7.498], [5.673, 1.841, 9.979], [0.888, 8.255, 5.93], [6.811, 3.658, 6.361], [9.993, 7.342, 10.557], [9.32, 0.74, 14.484], [4.859, 0.7, 7.316], [0.059, 4.481, 9.247], [5.044, 6.579, 9.918], [9.072, 3.666, 15.614], [3.263, 0.778, 7.75], [5.803, 3.307, 9.236], [3.52, 4.802, 10.912], [3.914, 7.117, 8.796], [10.159, 9.804, 7.633], [8.539, 0.775, 13.068], [6.037, 6.415, 6.811], [4.265, 3.652, 8.777], [1.724, 0.903, 13.627], [9.234, 10.072, 12.153], [1.569, 3.864, 9.245], [5.101, 5.412, 11.075], [0.844, 1.93, 6.476], [7.196, 6.24, 7.969], [6.655, 10.052, 5.618], [10.175, 5.834, 5.489], [4.847, 9.97, 10.937], [0.166, 6.009, 9.911], [2.39, 1.992, 7.039], [4.051, 7.722, 12.213], [4.405, 0.976, 10.499], [7.415, 8.677, 6.013], [0.183, 8.799, 10.344], [9.714, 3.56, 10.258], [3.275, 0.886, 9.335], [9.21, 0.554, 8.145], [8.287, 7.394, 8.388], [2.065, 0.74, 12.086], [6.299, 2.237, 5.755], [8.869, 8.301, 5.368], [3.648, 8.816, 11.156], [10.222, 1.77, 7.676], [8.953, 4.729, 12.434], [0.776, 0.877, 11.067], [9.801, 3.423, 11.878], [7.6, 8.695, 7.655], [9.073, 0.373, 9.723], [2.43, 9.941, 7.279], [9.426, 6.072, 13.236], [7.494, 2.426, 17.515], [7.181, 7.846, 18.133], [6.988, 0.538, 13.344], [5.772, 8.518, 23.228], [5.74, 3.613, 17.45], [5.842, 9.626, 15.689], [2.274, 8.52, 23.23], [9.32, 2.151, 19.241], [1.98, 7.255, 18.62], [9.122, 8.974, 17.836], [5.748, 2.36, 19.243], [4.019, 6.115, 21.225], [2.471, 9.04, 15.829], [9.513, 7.256, 18.823], [4.017, 2.117, 22.802], [9.271, 6.079, 23.186], [0.521, 8.84, 21.416], [2.271, 3.266, 23.239], [0.448, 4.908, 17.464], [5.768, 0.824, 23.172], [0.213, 6.026, 14.191], [2.271, 9.955, 21.696], [0.513, 0.869, 21.217], [5.773, 9.955, 21.7], [4.017, 0.864, 21.216], [4.028, 2.438, 17.412], [9.272, 9.959, 21.702], [9.272, 8.522, 23.234], [9.242, 4.834, 19.556], [4.022, 8.838, 21.41], [7.521, 0.868, 21.22], [4.023, 7.371, 22.806], [0.525, 0.989, 19.042], [7.508, 1.158, 19.157], [0.518, 2.117, 22.806], [2.258, 3.546, 17.444], [5.766, 3.266, 23.229], [0.537, 5.986, 19.146], [7.631, 6.156, 19.085], [9.267, 3.474, 17.601], [7.524, 7.371, 22.807], [5.754, 5.29, 19.457], [5.769, 4.706, 21.705], [2.27, 4.706, 21.712], [3.875, 6.154, 19.011], [2.202, 2.21, 19.125], [0.522, 7.373, 22.811], [9.269, 0.827, 23.177], [3.968, 4.963, 17.447], [9.404, 8.264, 16.079], [4.351, 7.855, 18.083], [9.271, 4.709, 21.713], [7.524, 6.117, 21.224], [2.469, 9.024, 17.734], [0.513, 9.904, 17.731], [5.809, -0.248, 19.514], [7.522, 3.591, 21.419], [7.525, 8.84, 21.414], [2.284, 4.88, 19.557], [2.271, 6.078, 23.183], [9.221, -0.332, 19.62], [2.267, 0.824, 23.167], [0.52, 3.593, 21.424], [5.774, 6.076, 23.177], [5.778, 9.229, 17.607], [5.898, 3.152, 15.535], [4.016, 3.588, 21.414], [7.519, 2.12, 22.806], [9.268, 3.268, 23.239], [4.008, 1.215, 19.13], [2.322, -0.3, 19.575], [0.517, 6.12, 21.229], [0.335, 2.474, 14.768], [2.419, 9.659, 11.82], [8.082, 6.409, 14.071], [7.344, 1.092, 15.621], [7.625, -0.125, 17.548], [4.016, -0.092, 17.596], [0.463, 2.256, 17.279], [6.303, 8.384, 13.408], [0.522, 9.022, 14.301], [2.613, 5.065, 13.522], [7.596, 5.03, 17.46], [3.865, 0.967, 15.154], [9.306, 6.065, 16.01], [2.293, 3.397, 15.505], [7.052, 4.284, 13.896], [8.8, 2.213, 12.325]]}, "run_times": ["melt and quench of 2 cells with the learned potential PET-MAD, 64 runs (160 atoms): 1,966 to 6,242 s each on 4 vCPUs (AMD EPYC, Intel Xeon).", "r²SCAN relaxation, 128 runs (160 atoms): 118 to 1,112 s each on 16 vCPUs (AMD EPYC, Intel Xeon).", "HSE06 single point, 4 runs (160 atoms): 519 to 1,405 s each on 16 vCPUs (AMD EPYC, Intel Xeon)."]}